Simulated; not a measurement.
{"formula": "Ta2NbMoTe8", "space_group": "Imm2", "property": "relaxed structure and formation energy", "method": {"name": "r²SCAN+rVV10", "program": "dft", "known_error": "On layered crystals in our tests, it missed measured formation enthalpies by 0.08 eV per atom and volumes by 1.9% on average. Its competing phases and elements may have used any of our builds. Put on one zero, their energies agreed within 0.13 meV per atom in nine of ten, but about one magnetic run in fifty ended in another state."}, "notes": ["A learned potential took the relaxation's first steps, and DFT finished it. No distortion of lower symmetry was looked for, except any that an order of spins or orbitals brings, so the crystal may be unstable against one.", "The values with spin–orbit coupling rest on a further run, with no atom moved and the spins started along c. All the others leave it out.", "The hull is built from a list of measured and predicted phases of these elements, in the same method. Most of those were relaxed by a learned potential and then loosely by DFT, which in a few left the potential's cell as it was.", "In our tests the cohesive energies of 22 transition metals missed by 0.4 eV per atom on average, and a compound carries its elements' errors in proportion.", "A label such as Te1 counts that element's sites, in the structure's order.", "The formation energy is relative to bcc Ta, bcc Nb, bcc Mo and trigonal Te.", "Our list of phases has no other structure of this formula, so none was compared.", "The magnetic orders were compared without spin–orbit coupling, which is strong on Ta, and can change which is lowest."], "caution": "Some of these results are doubtful; see the notes after them.", "values": {"formation_energy_eV_per_atom": -0.405, "energy_above_hull_meV_per_atom": 24, "cohesive_energy_eV_per_atom": 4.53, "band_gap_eV": 0.0, "states_at_fermi_level_per_eV_per_atom": 0.21, "unenhanced_sommerfeld_coefficient_mJ_per_K2_per_mol_of_atoms": 0.5, "density_g_per_cm3": 8.04, "volume_Å3_per_atom": 27.03, "magnetic_order": "antiferromagnetic", "kind_of_order_is_decided_in_this_method": false, "net_moment_μB_per_formula_unit": 0.0, "formation_energy_with_spin_orbit_eV_per_atom": -0.4, "band_gap_with_spin_orbit_eV": 0.0, "states_at_fermi_level_with_spin_orbit_per_eV_per_atom": 0.4, "dimensions_of_bonding": 2, "is_polar": true, "nearest_neighbours_Å": {"Mo–Te": 2.73, "Nb–Te": 2.79, "Ta–Te": 2.79}, "neighbours": {"Ta": "6 Te at 2.79 Å and 6 Ta (4 at 3.66 and 2 at 3.67 Å) [TaTe₆ trigonal prism]", "Nb": "6 Te (4 at 2.79 and 2 at 2.81 Å) [NbTe₆ trigonal prism]", "Mo": "6 Te (2 at 2.73 and 4 at 2.76 Å) [MoTe₆ trigonal prism]", "Te1": "2 Mo at 2.76 Å and 1 Nb at 2.81 Å", "Te2 and Te3": "3 Ta at 2.79 Å", "Te4": "1 Mo at 2.73 Å and 2 Nb at 2.79 Å"}, "shortest_distances_of_other_pairs_Å": {"Nb–Mo": 3.52, "Nb–Nb": 3.67, "Mo–Mo": 3.67}, "lowest_mixture_of_other_formulas": [{"formula": "TaTe2", "space_group": "C2/m", "share_of_atoms": 0.375, "formation_energy_eV_per_atom": -0.428, "structure_is_from": "the Materials Project"}, {"formula": "TaNb2Te6", "space_group": "Cm", "share_of_atoms": 0.375, "formation_energy_eV_per_atom": -0.511, "structure_is_by_analogy": true}, {"formula": "MoTe2", "space_group": "P6_3/mmc", "share_of_atoms": 0.25, "formation_energy_eV_per_atom": -0.306, "structure_is_from": "the Materials Project"}], "energy_above_that_mixture_meV_per_atom": 24}, "structure": {"cell": {"a": 3.666, "b": 27.945, "c": 6.333}, "sites": [["Ta", "4d", 0, 0.2499, 0], ["Nb", "2a", 0, 0, 0.0126], ["Mo", "2b", 0, 0.5, 0.987], ["Te", "4d", 0, 0.062, 0.6631], ["Te", "4d", 0, 0.1849, 0.3338], ["Te", "4d", 0, 0.3154, 0.3327], ["Te", "4d", 0, 0.4339, 0.6703]], "relaxed_in": "r²SCAN+rVV10", "before_relaxation": {"source": "a calculated one, made by putting other elements into a structure from the Materials Project or the Crystallography Open Database and relaxing it with the learned potential PET-OMat", "space_group": "Imm2", "cell": {"a": 3.654, "b": 28.627, "c": 6.343}, "sites": [["Ta", "4d", 0, 0.25, 0], ["Nb", "2a", 0, 0, 0.0044], ["Mo", "2b", 0, 0.5, 0.9958], ["Te", "4d", 0, 0.0623, 0.6625], ["Te", "4d", 0, 0.1856, 0.3332], ["Te", "4d", 0, 0.3146, 0.3332], ["Te", "4d", 0, 0.4354, 0.6718]]}}, "notes_on_the_results": {"notes": ["The states at the Fermi level are averaged over about 0.1 eV. Its bands overlap so little that this average may be what gives it most of them, so they and the Sommerfeld coefficient are only rough.", "Through its 6 Te, Ta shares edges with 6 Ta. Through its 6 Te, Nb shares edges with 2 Nb and 4 Mo. Through its 6 Te, Mo shares edges with 4 Nb and 2 Mo.", "The strongest bonds, judged by their lengths, form layers, and the shortest contact between those is Te–Te at 3.93 Å.", "The magnetic order is undecided, since the lowest states are too close to rank with confidence. DFT often gives a metal weak moments that the real one lacks, so this one's may not be real.", "In its magnetic order, a distortion shifts atoms by up to 0.01 Å, which is averaged out in the structure that is given.", "It has no gap, as the valence and conduction bands overlap, by at least 0.06 eV.", "With spin–orbit coupling it has no gap, as the valence and conduction bands overlap by at least 0.08 eV. Without it there is none, as they overlap by at least 0.06 eV. The two overlaps come from different k-points, so a change in them needn't all be the coupling's."]}, "run_times": {"relaxation_and_ground_state": ["r²SCAN+rVV10 single point, 2 runs (12 atoms): 23 s (120 k-points, light settings) and 37 s (40 k-points, spin-polarised) on 4 vCPUs (AMD EPYC).", "r²SCAN+rVV10 single point, 9 runs (spin-polarised, light settings): from 14 s (12 atoms, 120 k-points) to 1.9 min (24 atoms, 60 k-points) on 16 vCPUs, summing to 7.2 min.", "r²SCAN+rVV10 relaxation, 5 runs (spin-polarised): from 49 s (12 atoms, 120 k-points, 10 steps) to 4.1 min (24 atoms, 60 k-points, 8 steps) on 16 vCPUs (AMD EPYC), summing to 9.0 min.", "r²SCAN+rVV10 single point, 3 runs (24 atoms, 60 k-points, spin-polarised, light settings): 1.8 to 4.5 min each on 16 vCPUs (AMD EPYC), summing to 10 min.", "r²SCAN+rVV10 single point with band energies, 2 runs (24 atoms, 196 k-points, spin-polarised): 3.0 min (bands at 33 k-points) and 4.2 min (bands at 130 k-points) on 16 vCPUs (AMD EPYC).", "r²SCAN+rVV10 single point with density of states (24 atoms, 45 k-points, 360-point k-mesh for the density of states, spin-polarised): 2.2 min on 16 vCPUs (AMD EPYC).", "r²SCAN+rVV10+SOC single point with density of states (24 atoms, 45 k-points, 360-point k-mesh for the density of states): 9.7 min on 16 vCPUs (AMD EPYC).", "r²SCAN+rVV10+SOC single point with band energies (24 atoms, 45 k-points, bands at 9 k-points): 5.1 min on 16 vCPUs (AMD EPYC).", "Together these used 14 vCPU-hours."]}}